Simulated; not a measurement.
{"formula": "Rb2NpO2F4", "space_group": "C2/m", "property": "magnetic ordering temperature, exchange couplings and magnons", "method": {"name": "r²SCAN+U (U = 1 eV on Np) fit to collinear orders' energies, with a classical Monte Carlo", "program": "The DFT code and UppASD 6.0.2", "known_error": "Our tests had too few crystals with such spins to give its error."}, "notes": ["These values belong to the calculated collinear order, which may well not be the real one, and another order would have others.", "The couplings are from the energies of collinear orders, with the relaxed crystal held. 18 runs were made, in cells of up to 36 atoms. The k-meshes have 16 to 36 points.", "The Curie–Weiss temperature is much rougher than an ordering temperature, and can have the wrong sign where couplings compete.", "With the same couplings, quantum spins S would have mean-field and Curie–Weiss temperatures (S + 1)/S times as large as these classical ones.", "With a U the couplings and magnons may still be too strong. Classical spins order too low, which can hide that in the temperature.", "The remaining notes are on the crystal's structure and ground state.", "The ground state's moments on neptunium are the spins alone, without the orbital moments that spin–orbit coupling brings. The real moments on neptunium, and their order, may be quite different, or they may vanish.", "With spin–orbit coupling a gap in r²SCAN+U is usually too narrow, so it needn't be nearer the real one than the gap without.", "r²SCAN+U can choose the wrong magnetic order, or give one to a crystal that really has none."], "caution": "Some of these results are doubtful; see the notes after them.", "structure": {"cell": {"a": 10.519, "b": 6.411, "c": 4.773, "beta": 91.93}, "sites": [["Rb", "4i", 0.3384, 0, 0.6976], ["Np", "2a", 0, 0, 0], ["O", "4i", 0.134, 0, 0.2399], ["F", "8j", 0.0924, 0.2529, 0.7764]], "relaxed_in": "r²SCAN+U (U = 1 eV on Np)", "starting_structure": "a calculated one, made by putting other elements into a structure from the Materials Project or the Crystallography Open Database and relaxing it with the learned potential PET-OMat"}, "values": {"curie_temperature_K": null}, "ground_state": {"method": "r²SCAN+U", "program": "dft", "energy_above_hull_meV_per_atom": 0, "magnetic_order": "ferromagnetic", "kind_of_order_is_decided_in_this_method": false}, "notes_on_the_results": {"notes": ["Because of the f moments of Np, none of the figures below is given as a value.", "They are fitted to E = −Σ J e·e over pairs of unit vectors, so a positive J favours parallel spins. There are 6 couplings, out to 8.0 Å, which take in those of longer bonds. Of the couplings, 1 is too small to tell from none, and taken as none. The fit misses the energies by 0.00 meV per spin, where those energies span 0.04 meV per spin. The spins are Np 1.0 μB, by the orders' net moments. Spin–orbit coupling is left out, and the functional describes the f moments of Np badly, so what follows may be far from the truth.", "The chief couplings in meV, each with the first atom's number of such neighbours: Np–Np −0.01 (2 at 4.77 Å), 0.00 (4 at 6.16 Å), 0.00 (2 at 6.41 Å), 0.00 (4 at 7.68 Å), 0.00 (4 at 7.90 Å).", "All of one atom's couplings add up to: Np −0.05 meV.", "Cooled in UppASD, the model ends in a spiral with a period of about 7.1 Å, 0.04 meV per spin below this order. In that state the Np–Np pairs at 4.77 Å that are parallel in this order have a mean cosine of −1.00, and the Np–Np pairs at 6.16 Å that are parallel in this order have a mean cosine of −0.87.", "In a classical Monte Carlo (UppASD) the cooled state orders at 0.08 K, against 0.15 K in mean field. That state isn't the collinear order that was calculated. The Curie–Weiss temperature is −0.19 K for these classical spins.", "The remaining notes are on the crystal's structure and ground state.", "The magnetic order is undecided, since the lowest states are too close to rank with confidence."]}, "run_times": {"this_property": ["r²SCAN+U single point, 6 runs (18 atoms, spin-polarised): from 43 s to 77 s (both of those: 30 k-points) on 4 vCPUs (Intel Xeon), summing to 6.1 min.", "r²SCAN+U single point, 12 runs (spin-polarised): from 18 s (18 atoms, 36 k-points) to 77 s (36 atoms, 16 k-points) on 16 vCPUs (Intel Xeon), summing to 9.4 min.", "UppASD, classical Heisenberg Monte Carlo temperature scan with the model's ground state (1 spin and 8 couplings per cell, supercells of some thousands of spins): 23 s on 16 vCPUs (AMD EPYC).", "Together these used 3.0 vCPU-hours."]}}